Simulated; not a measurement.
{"formula": "SrAl2Si2O8", "space_group": "C2/c", "property": "core-level shift in X-ray photoemission", "of": {"line": "Si 2p", "reference": "silicon, in space group 227"}, "method": {"name": "r²SCAN without spin–orbit coupling, with a core electron taken out of one atom in a supercell of 52 atoms, and the valence electrons relaxed (ΔSCF). Our own script subtracts the reference crystal's result", "program": "VASP 6.6.1, with our DFT code and pydefect 0.10.1 for a charged supercell's images", "known_error": "In our tests on 16 lines of oxides with a gap, 11 shifts were 0.4 to 1.5 eV above the measured ones, by 1.1 on average, and the others, which were Ti's and those of the narrow-gap Bi₂O₂Se, were up to 0.8 below them."}, "notes": ["The hole leaves the supercell charged. The screening part includes a correction of +0.92 eV for its periodic images, with the electrons' permittivity of 2.5 that our DFT code gives in r²SCAN.", "Where Si is bonded to oxygen or fluorine, as here, its line is less sure than usual. In our tests on oxides, a second code's shifts differed from VASP's by 0.3 to 0.5 eV.", "Counted from the valence band's top, as the known error's measurements of such crystals are too, a shift tells as much of that top as of the atom's charge. Counted from the Fermi level, as most spectra are, the line would lie higher by up to that top's real distance from the conduction band. The top is r²SCAN's, whose error differs between kinds of state, so a small shift between two crystals with unlike tops may be the functional's.", "The reference is counted from its valence band's top, so the shift is higher than it would be from its Fermi level, by up to its gap. The reference's hole is corrected for its periodic images, and that is subtracted with it.", "The sites of Si are numbered as the structure lists them, and a value without a site is the mean over its atoms.", "A positive shift is a higher binding energy than the reference's. The initial-state part is from the level's depth in the ground state, and the screening part is positive where the hole is screened less well than in the reference. Satellites, vibrations and surfaces are left out.", "The level's depth is from the crystal's own cell, and the screening part from two runs of the supercell with the same settings, with the hole and without. There the hole's atom is a species of its own, and the others may have softer PAW files.", "The reference was calculated at its measured structure.", "The remaining notes are on the crystal's structure and ground state.", "A real form can lie above another if it is made at high pressure or temperature. DFT can also misrank two forms, as r²SCAN puts rutile above anatase, and hcp Co above bcc.", "The gap in r²SCAN is typically 20 to 30% too narrow, by our tests."], "values": {"binding_energy_from_the_valence_band_top_eV": 99.38, "binding_energy_shift_eV": 0.59, "initial_state_part_eV": -1.99, "screening_part_eV": 2.59, "binding_energy_from_the_valence_band_top_by_site_eV": {"Si1": 99.35, "Si2": 99.42}, "binding_energy_shift_by_site_eV": {"Si1": 0.56, "Si2": 0.63}, "initial_state_part_by_site_eV": {"Si1": -2.03, "Si2": -1.96}, "screening_part_by_site_eV": {"Si1": 2.58, "Si2": 2.59}, "counted_from": "the valence band's top", "reference_counted_from": "the valence band's top"}, "structure": {"cell": {"a": 13.088, "b": 13, "c": 8.405, "beta": 99.95}, "sites": [["Sr", "8f", 0.1847, 0.2473, 0.202], ["Al", "8f", 0.0799, 0.3704, 0.5231], ["Al", "8f", 0.1332, 0.0728, 0.8863], ["Si", "8f", 0.0786, 0.1371, 0.5126], ["Si", "8f", 0.1416, 0.4237, 0.8992], ["O", "8f", 0.0461, 0.1319, 0.9948], ["O", "8f", 0.0545, 0.3742, 0.9923], ["O", "8f", 0.1078, 0.25, 0.4473], ["O", "8f", 0.1196, 0.0593, 0.3876], ["O", "8f", 0.1318, 0.4532, 0.3952], ["O", "8f", 0.1386, 0.1242, 0.6969], ["O", "8f", 0.1437, 0.3754, 0.7224], ["O", "8f", 0.2498, 0.3785, 0.0042]], "relaxed_in": "r²SCAN", "starting_structure": "a calculated one from the Materials Project"}, "ground_state": {"method": "r²SCAN", "program": "our DFT code", "energy_above_hull_meV_per_atom": 9, "magnetic_order": "none"}, "notes_on_the_results": {"notes": ["The remaining notes are on the crystal's structure and ground state.", "The crystal lies 9 meV per atom above another structure of this formula, one from OQMD in space group P2_1/c."]}, "run_times": {"this_property": ["Our DFT code, r²SCAN DFPT permittivity and Born charges with their ground state (52 atoms, 18 k-points, further k-points of its own for the field's response): 41 s on 16 vCPUs (AMD EPYC).", "pydefect, image-charge correction, 2 runs: 2 s each on 4 vCPUs (AMD EPYC).", "Our DFT code, r²SCAN DFPT permittivity and Born charges with their ground state (2 atoms, 9×9×9 k-mesh, further k-points of its own for the field's response): 3 s on 4 vCPUs (AMD EPYC).", "Its runs, timed or not, include those on its reference."]}}